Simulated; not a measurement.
{"formula": "BaSrPdSi3", "space_group": "Fmmm", "property": "relaxed structure and formation energy", "method": {"name": "r²SCAN", "program": "dft", "known_error": "On alloys and other crystals with few anions or none in our tests, it missed measured formation enthalpies by 0.05 eV per atom and volumes by 1.5% on average. Its competing phases and elements may have used any of our builds. Put on one zero, their energies agreed within 0.13 meV per atom in nine of ten, but about one magnetic run in fifty ended in another state."}, "notes": ["A learned potential took the relaxation's first steps, and DFT finished it. No distortion of lower symmetry was looked for, except any that an order of spins or orbitals brings, so the crystal may be unstable against one.", "The hull is built from a list of measured and predicted phases of these elements, in the same method. Most of those were relaxed by a learned potential and then loosely by DFT, which in a few left the potential's cell as it was.", "In our tests the cohesive energies of 22 transition metals missed by 0.4 eV per atom on average, and a compound carries its elements' errors in proportion.", "The states at the Fermi level are averaged over about 0.1 eV.", "A label such as Si1 counts that element's sites, in the structure's order.", "Our list of phases has no other structure of this formula, so none was compared."], "structure": {"cell": {"a": 8.372, "b": 9.574, "c": 14.632}, "sites": [["Ba", "8f", 0.25, 0.25, 0.25], ["Sr", "8h", 0, 0.2469, 0], ["Pd", "8i", 0, 0, 0.1654], ["Si", "8i", 0, 0, 0.3367], ["Si", "16n", 0.2482, 0, 0.4195]], "relaxed_in": "r²SCAN", "before_relaxation": {"source": "a calculated one from the Open Quantum Materials Database", "space_group": "Fmmm", "cell": {"a": 8.413, "b": 9.541, "c": 14.668}, "sites": [["Ba", "8f", 0.25, 0.25, 0.25], ["Sr", "8h", 0, 0.247, 0], ["Pd", "8i", 0, 0, 0.1651], ["Si", "8i", 0, 0, 0.3368], ["Si", "16n", 0.2475, 0, 0.4194]]}}, "values": {"formation_energy_eV_per_atom": -0.66, "energy_above_hull_meV_per_atom": 14, "cohesive_energy_eV_per_atom": 4.32, "band_gap_eV": 0.0, "states_at_fermi_level_per_eV_per_atom": 0.51, "unenhanced_sommerfeld_coefficient_mJ_per_K2_per_mol_of_atoms": 1.2, "density_g_per_cm3": 4.71, "volume_Å3_per_atom": 24.43, "magnetic_order": "none", "dimensions_of_bonding": 3, "is_polar": false, "nearest_neighbours_Å": {"Si–Si": 2.35, "Pd–Si": 2.45, "Sr–Si": 3.38, "Ba–Pd": 3.41}, "neighbours": {"Ba": "4 Pd at 3.41 Å, 8 Si (4 at 3.42 and 4 at 3.45 Å) and 2 Ba at 4.19 Å", "Sr": "10 Si (4 at 3.38 and 6 at 3.40 Å), 2 Pd at 3.38 Å and 2 Sr at 4.19 Å", "Pd": "3 Si (2 at 2.45 and 1 at 2.51 Å), 2 Sr at 3.38 Å and 4 Ba at 3.41 Å", "Si1": "2 Si at 2.41 Å, 1 Pd at 2.51 Å, 2 Sr at 3.40 Å and 4 Ba at 3.42 Å", "Si2": "2 Si at 2.35 and 2.41 Å, 1 Pd at 2.45 Å, 4 Sr (2 at 3.38 and 2 at 3.40 Å) and 2 Ba at 3.45 Å"}, "lowest_mixture_of_other_formulas": [{"formula": "Ba2PdSi3", "space_group": "Fmmm", "share_of_atoms": 0.5, "formation_energy_eV_per_atom": -0.648, "structure_is_from": "OQMD"}, {"formula": "Sr2PdSi3", "space_group": "Fmmm", "share_of_atoms": 0.5, "formation_energy_eV_per_atom": -0.701, "structure_is_from": "Alexandria"}], "energy_above_that_mixture_meV_per_atom": 14}, "notes_on_the_results": {"notes": ["The formation energy is relative to bcc Ba, fcc Sr (ferromagnetic in r²SCAN, unlike the real metal; the moments lower that metal by about 8 meV per Sr atom), fcc Pd (ferromagnetic in r²SCAN, unlike the real metal; the moments lower that metal by about 10 meV per Pd atom) and diamond Si.", "No moments survive from a start with parallel spins."]}, "run_times": {"relaxation_and_ground_state": ["The learned potential PET-MAD, first guess at the structure, which DFT may not use (12 atoms): 12 s on 4 vCPUs (AMD EPYC).", "r²SCAN single point, 4 runs (12 atoms): from 12 s (128 k-points, light settings) to 26 s (288 k-points) on 4 vCPUs (AMD EPYC), summing to 74 s.", "r²SCAN relaxation (12 atoms, 147 k-points, 5 steps): 9 s on 16 vCPUs (AMD EPYC).", "r²SCAN single point with band energies (12 atoms, 144 k-points, bands at 137 k-points): 17 s on 16 vCPUs (AMD EPYC).", "Together these used 13 vCPU-minutes."]}}